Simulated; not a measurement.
{"formula": "HfMnRu2", "space_group": "P4/mmm", "property": "Mössbauer parameters", "of": {"nucleus": "99Ru"}, "method": {"name": "r²SCAN", "program": "dft", "known_error": "In our tests its isomer shifts missed 11 measured ones by 0.06 mm/s on average, of a range of 1.9."}, "notes": ["The parameters are for atoms at rest. Velocities are for the γ ray of 89.4 keV. The coupling is eQVzz, for the excited level's tabulated quadrupole moment Q of +231 mb (Stone, IAEA, INDC(NDS)-0833, 2021).", "The hyperfine field rests on the calculated magnetic order, leaves out its orbital and dipolar parts, which can be as large, and isn't given as a value. In our tests on two oxides, with parallel spins, it was 0.9 and 2.9 times the measured one.", "The isomer shift is against Ru metal, from the density at the nucleus by a straight line that is fitted to the measured shifts of 11 sites. Four of those are complex ions, which we calculated in salts of our own choice. We haven't compared this nucleus's calculated couplings with measured ones.", "Spin–orbit coupling is left out, which can move the gradients at and beside Hf. In our tests it moved some heavy elements' by next to nothing, and Bi's in Bi₂Se₃ by over half.", "The gradients are those of the magnetic state, whose order, uneven filling of the orbitals or slight distortion can give a site a gradient or an asymmetry that the structure's symmetry forbids.", "The remaining notes are on the crystal's structure and ground state.", "r²SCAN can give a metal moments that are too large, or that the real one lacks, and can choose the wrong order."], "values": {"sites": {"Ru": {"isomer_shift_mm_per_s": -0.14, "quadrupole_coupling_mm_per_s": -0.27, "Vzz_1e21_V_per_m2": -3.55, "asymmetry": 0.71, "Vzz_axis": "at right angles to c", "contact_hyperfine_field_T": null}}}, "structure": {"cell": {"a": 4.376, "c": 3.182}, "sites": [["Hf", "1a", 0, 0, 0], ["Mn", "1c", 0.5, 0.5, 0], ["Ru", "2e", 0, 0.5, 0.5]], "relaxed_in": "r²SCAN", "starting_structure": "a calculated one from the Alexandria database"}, "ground_state": {"method": "r²SCAN", "program": "dft", "energy_above_hull_meV_per_atom": 16, "magnetic_order": "ferromagnetic"}, "notes_on_the_results": {"notes": ["At Ru the calculation gives a contact hyperfine field of −26.6 T, counted as positive along the crystal's net spin moment.", "By Löwdin's projections, Ru's d orbitals hold 7.48 electrons, and dxy + dx²−y² − (dxz + dyz)/2 − dz² is +0.03, with z along the axis of Vzz. These counts move charge from anions to cations, so they compare only between sites with like neighbours, and to about 0.03 electron. A positive imbalance makes Vzz more positive, but uneven p orbitals, which aren't counted, often outweigh it."]}, "run_times": {"this_property": ["r²SCAN single point with electric field gradients, 2 runs (4 atoms, spin-polarised): 29 s (6,084 k-points) and 70 s (16,200 k-points) on 16 vCPUs (AMD EPYC).", "r²SCAN single point (4 atoms, 3,456 k-points, spin-polarised): 75 s on 4 vCPUs (AMD EPYC).", "Together these used 31 vCPU-minutes."]}}